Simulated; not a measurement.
{"formula": "PdRhTe4", "space_group": "P2/m", "property": "plasma frequency and Fermi velocity", "method": {"name": "r²SCAN+rVV10", "program": "The DFT code and BoltzTraP2 26.3.1", "known_error": "In our tests on 28 metals, its plasma frequencies missed the measured ones by 13% in the median and were mostly too high, most of all in the magnets Fe and FeSn, at 1.7 and 2.6 times the measured."}, "notes": ["BoltzTraP2 interpolated the bands from 2771 irreducible k-points. The sums over the Fermi surface are at 300 K, without spin–orbit coupling. The plasma frequency is Drude's, unscreened. All electrons are taken to have one mean free path λ, which isn't calculated. Correlations that make electrons heavier are left out."], "structure": {"cell": {"a": 5.249, "b": 4.007, "c": 6.938, "beta": 90.92}, "sites": [["Pd", "1a", 0, 0, 0], ["Rh", "1f", 0, 0.5, 0.5], ["Te", "2m", 0.2606, 0, 0.3476], ["Te", "2n", 0.2528, 0.5, 0.8319]], "relaxed_in": "r²SCAN+rVV10", "starting_structure": "a calculated one from the Alexandria database"}, "values": {"plasma_frequency_eV": 4.44, "rms_fermi_velocity_1e5_m_per_s": 7.65, "resistivity_times_mean_free_path_1e-16_ohm_m2": 20.2, "lowest_plasma_frequency_eV": 3.55, "highest_plasma_frequency_eV": 5.02, "resistivity_times_mean_free_path_along_best_axis_1e-16_ohm_m2": 15.6, "resistivity_times_mean_free_path_along_worst_axis_1e-16_ohm_m2": 30.4}, "ground_state": {"method": "r²SCAN+rVV10", "program": "dft", "energy_above_hull_meV_per_atom": 3, "magnetic_order": "none"}, "notes_on_the_results": {"notes": ["The plasma frequency is 5.02 eV at 16° from the normal to the ab plane, 4.62 along b and 3.55 at 16° from a, with a root mean square of 4.44. On their own k-mesh, these sums have 0.31 states per eV and atom at the Fermi level.", "The resistivity times λ is 15.6 × 10⁻¹⁶ Ω m² at 17° from the normal to the ab plane, 19.5 along b and 30.4 at 17° from a, with a harmonic mean of 20.2."]}, "run_times": {"this_property": ["r²SCAN+rVV10 single point with band energies, 8 runs (6 atoms, 320 k-points): from 11 s (bands at 384 k-points) to 30 s (bands at 1,386 k-points) on 16 vCPUs (AMD EPYC), summing to 2.2 min.", "BoltzTraP2, band interpolation and Boltzmann transport, 4 runs (6 atoms): from 9 s (5 bands, 145 irreducible k-points) to 36 s (6 bands, 2,771 irreducible k-points) on 4 vCPUs (Intel Xeon), summing to 64 s.", "Together these used 40 vCPU-minutes."]}}